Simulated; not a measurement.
{"formula": "Ag2MgSiTe4", "space_group": "I-42m", "property": "large polarons", "method": {"name": "r²SCAN+rVV10, by Fröhlich's model and Feynman's solution of it, from the band masses, the Born charges and the vibrations at Γ, with the response to a field in r²SCAN", "program": "dft", "known_error": "In our tests on six simple semiconductors and halides, the electrons' coupling lay within 20% of the value that follows from measurements in five (listed by Devreese, arXiv:cond-mat/0004497) and was half of it in CuCl (whose measured phonon we took from memory), and holes, edges of d or f bands and compounds of Pb, Bi or Po weren't tested."}, "notes": ["Spin–orbit coupling is left out. Where the edge is made of the p, d or f levels of Te, it can change a mass severalfold, and the other values change with the mass.", "Masses are in electron masses, at the polar phonons' energy from each band edge, and α is the Fröhlich coupling. The model leaves out short-range forces, which can trap a carrier whatever its α.", "Here k is in the reciprocal vectors of the cell that is given.", "The remaining notes are on the crystal's structure and ground state.", "r²SCAN+rVV10 puts Cu's and Ag's filled d levels too high, so such a compound's gap is typically 0.6 to 1.1 eV too narrow, and can close.", "With spin–orbit coupling a gap in r²SCAN+rVV10 is usually too narrow, so it needn't be nearer the real one than the gap without."], "caution": "Some of these results are doubtful; see the notes after them.", "values": {"electron_frohlich_coupling": 0.204, "electron_polaron_binding_meV": 5.9, "electron_polaron_mass_m_e": 0.16, "hole_frohlich_coupling": 0.374, "hole_polaron_binding_meV": 11, "hole_polaron_mass_m_e": 0.59, "mean_longitudinal_polar_phonon_meV": 29}, "structure": {"cell": {"a": 6.27, "c": 12.535}, "sites": [["Ag", "4d", 0, 0.5, 0.25], ["Mg", "2a", 0, 0, 0], ["Si", "2b", 0, 0, 0.5], ["Te", "8i", 0.2297, 0.2297, 0.3799]], "relaxed_in": "r²SCAN+rVV10", "starting_structure": "a calculated one, made by putting other elements into a structure from the Materials Project or the Crystallography Open Database and relaxing it with the learned potential PET-OMat"}, "ground_state": {"method": "r²SCAN+rVV10", "program": "dft", "energy_above_hull_meV_per_atom": 30, "magnetic_order": "none"}, "notes_on_the_results": {"notes": ["ε∞ is 7.99 and ε₀ is 9.83, and 1/ε∞ − 1/ε₀, as a mean over directions, is 0.0236. The longitudinal polar modes that screen most lie between 16 and 45 meV.", "Electrons, at Γ: the conductivity mass is 0.15, and α uses ⟨√m⟩² = 0.15. Summed over the polar modes, α is 0.20, and with a mean phonon of 29 meV the length √(ħ/2mω) is 29.4 Å. The polaron is bound by 5.9 meV, and its mass is 0.16. Another valley at the zone-boundary point k = (0.5, 0.5, 0), 0.11 eV further from the gap, is left out.", "Holes, at Γ: the conductivity mass is 0.55, and α uses ⟨√m⟩² = 0.50, over 2 bands. Summed over the polar modes, α is 0.37, and with a mean phonon of 29 meV the length √(ħ/2mω) is 16.2 Å. The polaron is bound by 10.8 meV, and its mass is 0.59. By direction and band, the masses run from about 0.12 to 3.1 or more, so one mass stands for them only roughly. Another valley at the zone-boundary point k = (0.5, 0.5, 0), 0.13 eV further from the gap, is left out.", "With so narrow a calculated gap, ε∞ and a light band's mass can be far off, and the polarons' values with them."]}, "run_times": {"this_property": ["r²SCAN+rVV10 finite-difference Γ-point phonons with their ground state (8 atoms, 5×5×5 k-mesh): 6 s on one H100 GPU.", "r²SCAN DFPT permittivity and Born charges with their ground state (8 atoms, 5×5×5 k-mesh, 5×5×5 k-mesh for the density and further k-points of its own for the field's response): 1.8 min on 4 vCPUs (Intel Xeon 6975P-C).", "r²SCAN+rVV10 single point with band energies, 4 runs (8 atoms, 5×5×5 k-mesh): from 11 s (bands at 4 k-points) to 22 s (bands at 49 k-points) on 4 vCPUs (AMD EPYC), summing to 60 s.", "Together these used 11 vCPU-minutes and 6 s of an H100."]}}